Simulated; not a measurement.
{"formula": "SrLa2Y", "space_group": "R-3m", "property": "magnetic ground state among collinear orders", "method": {"name": "r²SCAN", "program": "dft", "known_error": "On metals with no moment on V to Ni or in an f shell in our tests, it told rightly whether a magnet has a net moment or is an antiferromagnet in 4 of 7, gave moments to 7 of 18 that have no magnetic order, and made weak magnets' moments several times too large. Its competing phases and elements may have used any of our builds. Put on one zero, their energies agreed within 0.13 meV per atom in nine of ten, but about one magnetic run in fifty ended in another state."}, "notes": ["The moments are spins alone, and a site's is that within a sphere whose radius is about 0.4 of its atom's shortest bond."], "caution": "Some of these results are doubtful; see the notes after them.", "values": {"magnetic_order": "antiferromagnetic", "kind_of_order_is_decided_in_this_method": true, "net_moment_μB_per_formula_unit": 0.0, "site_moments_μB": {"Sr": [0.16, -0.16], "La": [0.01, -0.01]}, "list_of_orders": [{"order": "the ground state's order", "energy_meV_per_magnetic_atom": -79}, {"order": "parallel spins", "energy_meV_per_magnetic_atom": 0}, {"order": "an opposed order", "energy_meV_per_magnetic_atom": 5.3}]}, "structure": {"cell": {"a": 3.837, "c": 38.516}, "sites": [["Sr", "3a", 0, 0, 0], ["La", "6c", 0, 0, 0.2428], ["Y", "3b", 0, 0, 0.5]], "relaxed_in": "r²SCAN", "starting_structure": "a calculated one from the Alexandria database"}, "ground_state": {"method": "r²SCAN", "program": "dft", "energy_above_hull_meV_per_atom": null}, "notes_on_the_results": {"notes": ["By their coarse meshes of k-points, the list's energies can be several meV off.", "Spins are parallel out to 11.51 Å, and opposed in all of the Sr–Sr pairs at 13.03 Å and in none at 13.29 Å. Each spin is spread over several atoms or lies between them. The spin density's absolute value adds up to 2.58 μB per formula unit, and the moments within atomic spheres, without their signs, to 0.17. The state that counts as parallel spins has a net moment of 0.64 μB per formula unit, though part of that state's own spin density is opposed, so that its absolute value adds up to 1.76. DFT often gives a metal weak moments that the real one lacks, so this one's may not be real.", "This is the lowest state found from 11 collinear starts. The list's distances and energies, per Sr, are from rougher runs with fewer k-points, on the structure relaxed from parallel spins. With the two compared states relaxed and with the full k-points, this state lies 82 meV per Sr below parallel spins. Most of the moment lies outside the spheres of the atoms that count as magnetic, so these energies aren't couplings between those atoms' spins. The list leaves out the starts that lost their opposed spins, or that were compared only on other k-points."]}}